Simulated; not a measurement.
{"formula": "Ca8Cu2Au", "space_group": "Cm", "property": "Mössbauer parameters", "of": {"nucleus": "197Au"}, "method": {"name": "r²SCAN", "program": "dft", "known_error": "Those of linear gold(I) were 11 to 38% too small, and those of square-planar gold(III) up to 1.9 mm/s off, most of all where the measured one is near zero."}, "notes": ["Spin–orbit coupling is left out, which can move the gradients at and beside Au. In our tests it moved some heavy elements' by next to nothing, and Bi's in Bi₂Se₃ by over half.", "The line was fitted to shifts from −1.47 to +2.45 mm/s, so one outside that range may be further off."], "values": {"sites": {"Au": {"isomer_shift_mm_per_s": null, "quadrupole_splitting_mm_per_s": -1.02, "Vzz_1e21_V_per_m2": -9.52, "asymmetry": 0.2, "Vzz_axis": "towards a neighbouring Ca"}}}, "structure": {"cell": {"a": 8.835, "b": 13.129, "c": 6.468, "beta": 108.35}, "sites": [["Ca", "2a", 0, 0, 0], ["Ca", "2a", 0.2845, 0, 0.6214], ["Ca", "4b", 0.1342, 0.2899, 0.7936], ["Ca", "4b", 0.3467, 0.3689, 0.396], ["Ca", "4b", 0.4298, 0.1343, 0.1898], ["Cu", "4b", 0.1477, 0.1859, 0.3278], ["Au", "2a", 0.6399, 0, 1.0073]], "relaxed_in": "r²SCAN", "starting_structure": "a calculated one from the Alexandria database"}, "ground_state": {"method": "r²SCAN", "program": "dft", "energy_above_hull_meV_per_atom": 96, "magnetic_order": "none", "kind_of_order_is_decided_in_this_method": false}, "notes_on_the_results": {"notes": ["The parameters are for atoms at rest. Velocities are for the γ ray of 77.3 keV. The splitting has the sign of eQVzz, for the ground level's tabulated quadrupole moment Q of +547 mb (Stone, IAEA, INDC(NDS)-0833, 2021).", "At Au the isomer shift comes out as +6.98 mm/s.", "By Löwdin's projections in the DFT code, Au's d orbitals hold 9.68 electrons, and dxy + dx²−y² − (dxz + dyz)/2 − dz² is 0.00, with z along the axis of Vzz. These counts move charge from anions to cations, so they compare only between sites with like neighbours, and to about 0.03 electron. A positive imbalance makes Vzz more positive, but uneven p orbitals, which aren't counted, often outweigh it.", "The isomer shift is against a source in Pt, from the density at the nucleus by a straight line that is fitted to the measured shifts of 12 sites. It misses those by nearly a fifth of their range, so the shift isn't given as a value."]}, "run_times": {"this_property": ["r²SCAN single point with electric field gradients (11 atoms, 576 k-points): 5.2 min on 4 vCPUs (Intel Xeon).", "r²SCAN single point with electric field gradients on a coarser k-mesh as a check (11 atoms, 270 k-points): 2.8 min on 4 vCPUs (Intel Xeon).", "r²SCAN single point (11 atoms, 270 k-points): 35 s on 16 vCPUs (AMD EPYC).", "Together these used 41 vCPU-minutes."]}}